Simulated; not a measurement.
{"formula": "CsKCa2Sb2", "space_group": "P4mm", "property": "lattice thermal conductivity", "of": {"temperature_K": 600}, "method": {"name": "the phonons' Boltzmann equation with three-phonon, four-phonon and isotope scattering, and wave-like tunnelling between branches, on forces from r²SCAN+rVV10", "program": "The DFT code, phono3py 4.13 and FourPhonon 1.3, with our own scripts for the force constants", "known_error": "In our tests near 300 K, some in PBEsol, crystals that were too anharmonic for this method or had imaginary modes came out at 0.3 to 4 times the measured value."}, "notes": ["Cs and K are ordered here on sites with like surroundings, over which a real sample may mix them at random. The conductivity is the ordered model's. Scattering by disorder is left out, so the disordered alloy's may be several times lower, above all where it mixes unlike masses.", "An element's sites are numbered in the order in which the structure lists them.", "Wavevectors q are in the reciprocal axes of the conventional cell.", "The values leave out spin–orbit coupling.", "The remaining notes are on the crystal's structure and ground state.", "The gap in r²SCAN+rVV10 is typically 20 to 30% too narrow, by our tests."], "caution": "Some of these results are doubtful; see the notes after them.", "structure": {"cell": {"a": 5.366, "c": 8.488}, "sites": [["Cs", "1a", 0, 0, 0], ["K", "1b", 0.5, 0.5, 0.2699], ["Ca", "2c", 0.5, 0, 0.6332], ["Sb", "1a", 0, 0, 0.4397], ["Sb", "1b", 0.5, 0.5, 0.8298]], "relaxed_in": "r²SCAN+rVV10", "starting_structure": "a calculated one from the Open Quantum Materials Database"}, "values": {"conductivity_W_per_m_K": null}, "ground_state": {"method": "r²SCAN+rVV10", "program": "dft", "energy_above_hull_meV_per_atom": 17, "magnetic_order": "none"}, "notes_on_the_results": {"notes": ["The conductivity isn't settled, since at 600 K the calculated widths of its phonons are on average 9.1% of their frequencies, and we trust this perturbation theory only up to 8%. Without four-phonon scattering, whose calculated rates are unsure once they are so high, the mean width would be 5.2%. The fitted force constants give no imaginary phonon.", "The solution itself came to 0.51 W/(m K), as a mean over directions. That and the figures below may be far off, and count as no values. In our tests, crystals that were too anharmonic mostly came out at 0.4 to 0.9 times their measured conductivities, but CuI at 4 times. The force constants were fitted to the forces in 156 randomly displaced supercells, with Born charges found by perturbation theory with r²SCAN.", "By direction, the solution came to 0.64 W/(m K) in the plane of a and b, and 0.25 along c.", "The heat capacity is 1.01 MJ/(m³ K). In displacements as large as classical thermal motion's, the cubic forces are 29% of the harmonic ones. The strongest bonds set that figure, which says little of a loosely held atom. Over all the modes, most of which carry little heat, the phonons' widths are on average 9.1% of their frequencies, and would be 5.2% without four-phonon scattering. Four-phonon collisions make 25% of the scattering of those that carry the heat.", "Half of the heat is carried by phonons below 35 cm⁻¹, and nine tenths below 195, in a spectrum that reaches 233 and whose widest gap runs from 120 to 135. Half is carried by free paths of over 2.9 nm, in modes that hold 3.0% of the heat capacity. Half is carried by phonons that are faster than 1.7 km/s, and half by those that live longer than 2.1 ps. These medians follow whichever modes still carry the heat, so more scattering can raise them. Those figures are of the mean over directions. In the worst one, half of the heat is carried by modes that hold 0.40% of the heat capacity, and the carriers' velocities have a median component that way of 1.1 km/s, and their lifetimes a median of 3.7 ps. In the best, those are 2.4%, 1.3 km/s and 1.6 ps.", "By frequency, in steps of 25 cm⁻¹ from zero, the shares of the heat are 35, 21, 7, 5, 2, 2, 11, 10 and 8%. By branch, counted from the lowest at each wavevector, the first 6 carry 18, 20, 19, 1, 1 and 1%, and the other 12 together 41%.", "These are the 8 modes with the largest shares of the heat on this mesh of 2,025 wavevectors, each with its number of equivalent wavevectors, its frequency, speed and lifetime, and their joint share: branch 3 at q = (1/15, 0, 0), ×4, 14 cm⁻¹, 3.4 km/s, 25 ps, 4.2%; branch 2 at q = (1/15, 1/15, 0), ×4, 13 cm⁻¹, 2.2 km/s, 55 ps, 3.4%; branch 3 at q = (1/15, 0, 1/9), ×8, 17 cm⁻¹, 2.9 km/s, 8.7 ps, 1.9%; branch 2 at q = (1/15, 0, 0), ×4, 9 cm⁻¹, 2.2 km/s, 23 ps, 1.6%; branch 1 at q = (1/15, 0, 0), ×4, 5 cm⁻¹, 1.4 km/s, 59 ps, 1.6%; branch 1 at q = (1/15, 0, 1/9), ×8, 10 cm⁻¹, 2.0 km/s, 14 ps, 1.4%; branch 3 at q = (0, 0, 1/9), ×2, 13 cm⁻¹, 3.0 km/s, 18 ps, 1.3%; branch 3 at q = (1/15, 1/15, 0), ×4, 20 cm⁻¹, 3.2 km/s, 9.1 ps, 1.2%. The modes nearest Γ also stand for the longer waves that the mesh misses, so their shares, and those of the lowest frequencies, depend on the mesh. The four-phonon rates are sampled at random, so the lifetime and share of a mode that is scattered mostly that way can be far off.", "It would be 34% higher without four-phonon scattering, 1% higher with one isotope of each element, and 1% lower by relaxation times, which treat every collision as resisting the flow. Tunnelling between modes gives 19% of it, or 0.10 W/(m K), which is left out of the shares of the heat above. Our own correction for the longest sound waves, which phono3py's mesh samples poorly, gives 7% of the conductivity. In grains of 100 nm, whose walls scatter every phonon, it is 0.46 W/(m K), or 90% as much. That includes 0.10 W/(m K) of tunnelling, which was calculated again with the walls' scattering added to the modes' widths. Of the heat in those grains, tunnelling aside, half is carried below 48 cm⁻¹ and nine tenths below 198, and the lowest three branches carry 51%. With tunnelling, the conductivity within such a grain is 0.57 W/(m K) along a, 0.57 along b and 0.23 along c. Tunnelling isn't calculated again for the mean values without four-phonon scattering and with one isotope of each element, but is held at 0.10 W/(m K).", "By the fitted force constants, the lowest optical mode at Γ is 48 cm⁻¹, moving the atoms mostly perpendicular to c, with 54% of its kinetic energy on Cs and 29% on Sb (24% on Sb1); and the lowest mode of the waves that double the cell, at Z, is 14 cm⁻¹, moving the atoms mostly perpendicular to c, with 55% of its kinetic energy on Sb (30% on Sb1 and 26% on Sb2), 27% on Cs and 17% on Ca. Under 40 cm⁻¹ the fit can be off by tens of cm⁻¹, and can hide a weak instability. A mode can be low because its atoms are heavy, so these shares needn't show which atom is held most loosely.", "At 600 K its phonons are strongly damped. Heat then also shifts their frequencies, which is left out, and can change the value by a third or more.", "A separate calculation of its harmonic spectrum, by frozen waves, found no imaginary mode at its own wavevectors."]}, "run_times": {"this_property": ["Drawing of randomly displaced supercells: 1 s on 4 vCPUs (Intel Xeon).", "r²SCAN+rVV10 single point, 102 runs: from 7 s to 23 s (both of those: 24 atoms, 2×2×2 k-mesh) on 16 vCPUs (Intel Xeon), summing to 20 min.", "r²SCAN+rVV10 single point, 58 runs: from 12 s (18 atoms, 6 k-points) to 34 s (18 atoms, 12 k-points) on 4 vCPUs (Intel Xeon), summing to 22 min.", "r²SCAN DFPT permittivity and Born charges with their ground state (6 atoms, 64 k-points, further k-points of its own for the field's response): 52 s on 4 vCPUs (Intel Xeon).", "phono3py and FourPhonon, phonon Boltzmann transport with three-phonon scattering and randomly sampled four-phonon processes, after a fit of force constants to given forces (6 atoms, 2,025 three-phonon q-points): 4.7 min on 16 vCPUs (AMD EPYC).", "Together these used 8.0 vCPU-hours."]}}